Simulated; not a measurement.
{"formula": "CuTeF6", "space_group": "Cc", "property": "electric field gradients and quadrupole couplings", "method": {"name": "r²SCAN+U (U = 3 eV on Cu)", "program": "dft", "known_error": "In our tests on 74 crystals, none a known magnet or with a U, 83 quadrupole couplings lay typically 10% from the measured ones, but small ones can be far off, and in four salts with nearly degenerate d orbitals Fe's Mössbauer splittings were mostly 1.6 to 3 times too large."}, "notes": ["The gradients are for atoms at rest. Vzz is the tensor's principal value of largest size. A coupling is the size of eQVzz/h, for the isotope's tabulated quadrupole moment Q (Stone, IAEA, INDC(NDS)-0833, 2021). A site's number counts its element's sites in the structure's order.", "Spin–orbit coupling is left out, which can move the gradients at and beside Te. In our tests it moved some heavy elements' by next to nothing, and Bi's in Bi₂Se₃ by over half.", "The gradients are those of the magnetic state, whose order, uneven filling of the orbitals or slight distortion can give a site a gradient or an asymmetry that the structure's symmetry forbids. Where it makes a site's atoms differ, the largest is given. An NQR line leaves out the hyperfine field of that order, which would split it.", "The remaining notes are on the crystal's structure and ground state.", "In our tests on five chlorides and bromides, the gap in r²SCAN with a U was up to 1.5 eV too narrow. We have tested no fluoride, whose gap may be several eV too narrow.", "r²SCAN+U can choose the wrong magnetic order, or give one to a crystal that really has none.", "With a U, an order of the d orbitals can distort a crystal far more than it really does."], "caution": "The crystal's structure or ground state is in some doubt; see the notes after the results.", "structure": {"cell": {"a": 4.811, "b": 9.146, "c": 10.685, "beta": 102.46}, "sites": [["Cu", "4a", 0, 0.055, 0], ["Te", "4a", 0.1581, 0.276, 0.7473], ["F", "4a", 0.0524, 0.2451, 0.3165], ["F", "4a", 0.1515, 0.0783, 0.8473], ["F", "4a", 0.2182, 0.4357, 0.9072], ["F", "4a", 0.2283, 0.1443, 0.617], ["F", "4a", 0.2625, 0.1881, 0.0818], ["F", "4a", 0.2891, 0.4323, 0.6419]], "relaxed_in": "r²SCAN+U (U = 3 eV on Cu)", "starting_structure": "a calculated one from the Alexandria database"}, "values": {"sites": {"Cu": {"Vzz_1e21_V_per_m2": -16.8, "asymmetry": 0.44, "Vzz_axis": "at 87° to its shortest bond (to F)", "isotope": "63Cu", "quadrupole_coupling_size_MHz": 89.1, "highest_NQR_line_MHz": 46.0}, "Te": {"Vzz_1e21_V_per_m2": -34.9, "asymmetry": 0.13}, "F1": {"Vzz_1e21_V_per_m2": 17.5, "asymmetry": 0.03}, "F2": {"Vzz_1e21_V_per_m2": 11.7, "asymmetry": 0.59}, "F3": {"Vzz_1e21_V_per_m2": 12.7, "asymmetry": 0.21}, "F4": {"Vzz_1e21_V_per_m2": 16.2, "asymmetry": 0.15}, "F5": {"Vzz_1e21_V_per_m2": 13.3, "asymmetry": 0.27}, "F6": {"Vzz_1e21_V_per_m2": 15.6, "asymmetry": 0.34}}}, "ground_state": {"method": "r²SCAN+U", "program": "dft", "energy_above_hull_meV_per_atom": 65, "magnetic_order": "antiferromagnetic"}, "notes_on_the_results": {"notes": ["By Löwdin's projections, Cu's d orbitals hold 9.16 electrons, and dxy + dx²−y² − (dxz + dyz)/2 − dz² is −0.72, with z along the axis of Vzz. These counts move charge from anions to cations, so they compare only between sites with like neighbours, and to about 0.03 electron. A positive imbalance makes Vzz more positive, but uneven p orbitals, which aren't counted, often outweigh it.", "The remaining notes are on the crystal's structure and ground state.", "The crystal's relaxation moved far from the starting structure.", "The crystal's relaxation began in space group P-31c with 16 atoms in the primitive cell, and didn't keep that symmetry.", "The electrons with a U may settle in several states, and this is the lowest that a search found in this cell."]}, "run_times": {"this_property": ["r²SCAN+U single point with electric field gradients (16 atoms, 180 k-points, spin-polarised): 71 s on 16 vCPUs (AMD EPYC).", "r²SCAN+U single point (16 atoms, 180 k-points, spin-polarised): 72 s on 16 vCPUs (AMD EPYC).", "Together these used 38 vCPU-minutes."]}}